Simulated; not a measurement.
{"formula": "Na2BaOsO5", "space_group": "Immm", "property": "magnetic ground state among collinear orders", "method": {"name": "r²SCAN", "program": "dft", "known_error": "On insulators without a U in our tests, it told rightly whether a magnet has a net moment or is an antiferromagnet in 124 of 135, missed measured ordered moments by 0.4 μB on average, and gave an order to 9 of 22 that really have none. Its competing phases and elements may have used any of our builds. Put on one zero, their energies agreed within 0.13 meV per atom in nine of ten, but about one magnetic run in fifty ended in another state."}, "notes": ["The moments are spins alone, and a site's is that within a sphere whose radius is about 0.4 of its atom's shortest bond. That holds only a third to three quarters of a 4d or 5d ion's spin.", "A label such as O2 counts that element's sites, in the structure's order.", "The values with spin–orbit coupling rest on a further run, with no atom moved and the spins started along c. All the others leave it out.", "The magnetic orders were compared without spin–orbit coupling, which is strong on Os, and can change which is lowest."], "caution": "Some of these results are doubtful; see the notes after them.", "structure": {"cell": {"a": 3.883, "b": 5.784, "c": 11.046}, "sites": [["Na", "4i", 0, 0, 0.2805], ["Ba", "2b", 0, 0.5, 0.5], ["Os", "2d", 0.5, 0, 0.5], ["O", "2c", 0.5, 0.5, 0], ["O", "8l", 0, 0.267, 0.1217]], "relaxed_in": "r²SCAN", "starting_structure": "a calculated one from the Alexandria database"}, "values": {"magnetic_order": "antiferromagnetic", "kind_of_order_is_decided_in_this_method": true, "net_moment_μB_per_formula_unit": 0.0, "site_moments_μB": {"Os": [0.74, -0.74], "O2": [0.08, -0.08]}, "with_spin_orbit": {"sizes_of_spin_moments_μB": {"Os": 0.7}}, "without_it_on_the_same_k_points": {"sizes_of_spin_moments_μB": {"Os": 0.74}}, "list_of_orders": [{"order": "the ground state's order (spins opposed in all of the Os–Os pairs at 3.91 Å, all at 5.78 Å and half at 6.52 Å)", "energy_meV_per_magnetic_atom": -81}, {"order": "spins opposed in all of the Os–Os pairs at 3.91 Å, none at 5.78 Å and half at 6.52 Å", "energy_meV_per_magnetic_atom": -80}, {"order": "parallel spins", "energy_meV_per_magnetic_atom": 0}, {"order": "spins opposed in none of the Os–Os pairs at 3.91 Å, none at 5.78 Å and all at 6.52 Å", "energy_meV_per_magnetic_atom": 5.7}]}, "ground_state": {"method": "r²SCAN", "program": "dft", "energy_above_hull_meV_per_atom": 57}, "notes_on_the_results": {"notes": ["By their coarse meshes of k-points, the list's energies can be several meV off.", "Spins are opposed in all of the Os–Os pairs at 3.88 Å. The spins form alternating (110) layers, 3.2 Å apart. The pairs that O bridges at over 140° are Os–O–Os at 3.88 Å (180°), all opposed.", "This is the lowest state found from six collinear starts. The list's distances and energies, per Os, are from rougher runs with fewer k-points, on the structure relaxed from parallel spins. With the two compared states relaxed and with the full k-points, this state lies 86 meV per Os below parallel spins. The list leaves out further states, from +18.0 up.", "Without a U, the gap in r²SCAN of a compound with moments on an open d shell can be several times too narrow."]}}